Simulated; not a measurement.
{"formula": "CsCe2CuS4", "space_group": "Cmcm", "property": "relaxed structure and formation energy", "method": {"name": "r²SCAN+rVV10", "program": "dft", "known_error": "On compounds with a large volume per atom in our tests, it missed measured formation enthalpies by 0.06 eV per atom and volumes by 1.7% on average. Its competing phases and elements may have used any of our builds. Put on one zero, their energies agreed within 0.13 meV per atom in nine of ten, but about one magnetic run in fifty ended in another state."}, "notes": ["A learned potential took the relaxation's first steps, and DFT finished it. No distortion of lower symmetry was looked for, except any that an order of spins or orbitals brings, so the crystal may be unstable against one.", "The hull is built from a list of measured and predicted phases of these elements, in the same method. Most of those were relaxed by a learned potential and then loosely by DFT, which in a few left the potential's cell as it was.", "In our tests the cohesive energies of 22 transition metals missed by 0.4 eV per atom on average, and a compound carries its elements' errors in proportion.", "A label such as S1 counts that element's sites, in the structure's order.", "The formation energy is relative to bcc Cs, fcc Ce, fcc Cu and orthorhombic S₈.", "Our list of phases has no other structure of this formula, so none was compared.", "r²SCAN leaves the 4f electron of trivalent Ce at the Fermi level, which can make an insulator a metal. A partly filled 4f shell has several states in r²SCAN, and a calculation can end in one that is up to 0.1 eV per atom above the lowest.", "Beside the open 4f shell of trivalent Ce, Eu or Yb, the gap in r²SCAN+rVV10 usually opens at the 4f levels, and was 4 to 8 times too narrow in our tests on five oxides.", "r²SCAN+rVV10 can choose the wrong magnetic order, or give one to a crystal that really has none.", "The moment on Ce is the spin alone, without the orbital moment, which opposes the spin and is usually larger."], "caution": "Some of these results are doubtful; see the notes after them.", "values": {"formation_energy_eV_per_atom": -1.906, "energy_above_hull_meV_per_atom": 0, "cohesive_energy_eV_per_atom": 5.14, "band_gap_eV": 0.25, "gap_is_direct": false, "least_direct_gap_eV": 0.33, "density_g_per_cm3": 4.79, "volume_Å3_per_atom": 26.2, "magnetic_order": "ferrimagnetic", "kind_of_order_is_decided_in_this_method": false, "net_moment_μB_per_formula_unit": 1.0, "dimensions_of_bonding": 3, "is_polar": false, "nearest_neighbours_Å": {"Cu–S": 2.33, "Ce–S": 2.78, "Cs–S": 3.41}, "neighbours": {"Cs": "8 S (2 at 3.41, 4 at 3.49 and 2 at 3.82 Å) [1 more S at 4.51 Å]", "Ce": "6 S at 2.78 to 2.95 Å and 2 Cu at 3.42 Å [CeS₆ octahedron, angles 83 to 97°]", "Cu": "4 S (2 at 2.33 and 2 at 2.39 Å) and 4 Ce at 3.42 Å [CuS₄ tetrahedron, angles 106 to 119°]", "S1": "4 Ce at 2.95 Å and 2 Cs at 3.82 Å", "S2": "2 Cu at 2.39 Å (119° apart), 2 Ce at 2.78 Å and 2 Cs at 3.41 Å", "S3": "1 Cu at 2.33 Å, 3 Ce (2 at 2.82 and 1 at 2.86 Å) and 2 Cs at 3.49 Å"}, "shortest_distances_of_other_pairs_Å": {"Cs–Cu": 3.89}, "lowest_mixture_of_other_formulas": [{"formula": "CsCeCuS3", "space_group": "Cmcm", "share_of_atoms": 0.375, "formation_energy_eV_per_atom": -1.629, "structure_is_from": "the Materials Project"}, {"formula": "Ce2S3", "space_group": "Pnma", "share_of_atoms": 0.312, "formation_energy_eV_per_atom": -2.417, "structure_is_from": "the Materials Project"}, {"formula": "CsCeS2", "space_group": "P6_3/mmc", "share_of_atoms": 0.25, "formation_energy_eV_per_atom": -2.132, "structure_is_by_analogy": true}, {"formula": "Cu", "share_of_atoms": 0.062}], "energy_above_that_mixture_meV_per_atom": -7}, "structure": {"cell": {"a": 4.126, "b": 14.438, "c": 14.072}, "sites": [["Cs", "4c", 0, 0.1024, 0.25], ["Ce", "8f", 0, 0.3656, 0.059], ["Cu", "4c", 0, 0.8308, 0.25], ["S", "4a", 0, 0, 0], ["S", "4c", 0, 0.4144, 0.25], ["S", "8f", 0, 0.2574, 0.6112]], "relaxed_in": "r²SCAN+rVV10", "before_relaxation": {"source": "a calculated one, made by putting other elements into a structure from the Materials Project or the Crystallography Open Database and relaxing it with the learned potential PET-OMat", "space_group": "Cmcm", "cell": {"a": 4.144, "b": 14.446, "c": 14.184}, "sites": [["Cs", "4c", 0, 0.1034, 0.25], ["Ce", "8f", 0, 0.3676, 0.0582], ["Cu", "4c", 0, 0.8302, 0.25], ["S", "4a", 0, 0, 0], ["S", "4c", 0, 0.413, 0.25], ["S", "8f", 0, 0.2557, 0.6087]]}}, "notes_on_the_results": {"notes": ["The lowest orders that were compared lie within 1 meV per magnetic atom of each other, so in this method the crystal would order only below about 10 K, if at all, unless other pairs of spins couple more strongly.", "Through its 6 S, Ce shares edges with 5 Ce and 2 Cu, and corners with 3 Ce (Ce–S–Ce 151 to 180°) and 1 Cu. Through its 4 S, Cu shares edges with 4 Ce, and corners with 2 Ce and 2 Cu (Cu–S–Cu 119°). That count leaves out Cs.", "The magnetic order is undecided, since the lowest states are too close to rank with confidence.", "The gap depends on the order: in r²SCAN+rVV10 and on the same k-points, another state, with opposed spins and no net moment, has a gap that is 0.10 eV wider.", "The band gap is indirect, from a point near k = (0.43, 0, 0) to the zone-boundary point k = (0, 1, 0). Both edges of the gap belong to the majority spin. The least direct gap within one spin lies at the zone-boundary point k = (0, 1, 0). Here k is in the reciprocal axes of the conventional cell."]}, "run_times": {"relaxation_and_ground_state": ["The learned potential PET-MAD, first guess at the structure, which DFT may not use (16 atoms): 13 s on 4 vCPUs (AMD EPYC).", "r²SCAN+rVV10 single point (16 atoms, 24 k-points, spin-polarised): 7.8 min on 4 vCPUs (Intel Xeon).", "r²SCAN+rVV10 single point, 8 runs (spin-polarised): from 42 s (32 atoms, 24 k-points, light settings) to 8.5 min (16 atoms, 96 k-points) on 16 vCPUs (Intel Xeon), summing to 19 min.", "r²SCAN+rVV10 relaxation (16 atoms, 96 k-points, spin-polarised, 6 steps): 4.6 min on 16 vCPUs (Intel Xeon).", "r²SCAN+rVV10 single point, 9 runs (spin-polarised): from 11 s (16 atoms, 48 k-points, light settings) to 72 s (32 atoms, 24 k-points, light settings) on 16 vCPUs, summing to 6.0 min.", "r²SCAN+rVV10 single point (16 atoms, 48 k-points, light settings): 26 s on 4 vCPUs (Intel Xeon).", "r²SCAN+rVV10 single point with band energies, 2 runs (16 atoms, 96 k-points, spin-polarised): 6.7 min (bands at 14 k-points) and 8.8 min (bands at 112 k-points) on 16 vCPUs (Intel Xeon).", "Together these used 13 vCPU-hours."]}}